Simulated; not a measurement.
{"formula": "AgInS2", "space_group": "Pna2_1", "property": "point defect", "of": {"defect": "Sn on In's site"}, "method": {"name": "DD-RSH-CAM supercell at one k-point, with the atoms held where r²SCAN left them after a search in PBEsol, and corrected for its size", "program": "VASP 6.6.1, with our DFT code for the band gap and the permittivities, and pydefect 0.10.1 for the correction", "known_error": "Seventeen donors' levels were 0.19 eV from measured ones on average, but the six deeper than 0.1 eV were 0.4 off and the worst 1.7."}, "notes": ["Charges from +1 to −1 were calculated, in a supercell of 48 atoms whose images lie 9.8 Å apart. There, at one mean-value k-point, away from Γ, VASP relaxed ten defect structures with PBEsol, and then, with r²SCAN, the best at each charge that the defect held. A relaxation stops, often at its first step in the second functional, once it is predicted to gain under 4 meV more in the first or 8 meV in the second, and that gain is counted. One that runs out of steps may have up to 50 meV left. The size correction (after Kumagai and Oba) uses a static permittivity of 9.1 to 9.7 by axis.", "VASP then ran DD-RSH-CAM on four of the defect's structures and on the perfect cell, with the atoms held. Those are the states that were stable in r²SCAN or might become so, and the hybrid hasn't tested any other charge. The valence-band top is the perfect cell's highest level, moved by r²SCAN's step from its k-point to the true top, and the gap of 2.1 eV is DD-RSH-CAM's by our DFT code. DD-RSH-CAM's share of exact exchange falls from 100% at short range to 16% at long range, which is the inverse of the crystal's electronic permittivity, and is half way between at 0.4 Å.", "Only the nearest neighbours are listed, so longer bonds may be left out.", "The remaining notes are on the crystal's structure and ground state.", "r²SCAN puts Cu's and Ag's filled d levels too high, so such a compound's gap is typically 0.6 to 1.1 eV too narrow, and can close."], "caution": "Some of these results are doubtful; see the notes after them.", "structure": {"cell": {"a": 7.049, "b": 8.297, "c": 6.744}, "sites": [["Ag", "4a", 0.0883, 0.124, 0], ["In", "4a", 0.0771, 0.6258, -0.0046], ["S", "4a", 0.0719, 0.6217, 0.3637], ["S", "4a", 0.0892, 0.1285, 0.3786]], "relaxed_in": "r²SCAN", "starting_structure": "a measured one from the Crystallography Open Database"}, "values": {"host_band_gap_eV": 2.11, "stable_charges": [1, -1], "further_charges_may_be_stable": true, "transition_levels": [{"charges": "+1/-1", "above_valence_band_eV": 2.01, "below_conduction_band_eV": 0.1}]}, "ground_state": {"method": "r²SCAN", "program": "our DFT code", "energy_above_hull_meV_per_atom": 0, "magnetic_order": "none"}, "notes_on_the_results": {"notes": ["As the Fermi level rises through the gap, the defect's charge goes from +1 to −1. (+1/−1) lies 2.01 eV above the valence-band top and 0.10 eV below the conduction-band bottom. It takes more than one electron at once, but there the charge 0 lies 0.08 eV higher by a hydrogen-like estimate, so near that a negative U isn't shown.", "Counting from the valence-band top, the study from r²SCAN's energies, in HSE06's gap of 1.6 eV, has (+1/0) at 1.41 eV; (0/−1) unsettled at 1.55 eV. That puts (+1/0) 0.19 eV below HSE06's conduction-band bottom. That study's energy at a charge of 0 isn't plain r²SCAN's, whose self-interaction tends to spread a carrier. The trapped electron's energy is taken from its orbital, as calculated in the same structure without that carrier. Not all of that study's levels are settled.", "At a charge of +1, it has 4 S at 2.43 Å, where In had 4 S at 2.48 Å. At a charge of −1, it has 3 S at 2.62 Å, where In had 4 S at 2.48 Å (of which 1 S is now 3.24 Å away), and lies 0.4 Å off the site, and one S atom has moved 1.2 Å away from the defect's site.", "A charge of 0 came out stable in r²SCAN, and here its energy is only an estimate, so the level that skips it may be false.", "The level (+1/−1) lies so near the conduction-band bottom that the charge −1 may not be stable.", "Another form of this crystal is 1 meV per atom lower, so this one may be unstable to a distortion that this supercell can't hold."]}, "run_times": {"this_property": ["Our DFT code, r²SCAN DFPT permittivity and Born charges with their ground state (16 atoms, 72 k-points, 294-point k-mesh for the density and further k-points of its own for the field's response): 2.6 min on 16 vCPUs (AMD EPYC).", "Our DFT code, RPA@r²SCAN dielectric matrix at one q-point with its ground state (16 atoms, 2 k-points, 1,645 empty bands, 150 eV screening cutoff): 31 s on 16 vCPUs (AMD EPYC).", "Our DFT code, DD-RSH-CAM single point (16 atoms, 54 k-points): 4.2 min on 16 vCPUs (AMD EPYC).", "Our DFT code, r²SCAN single point (16 atoms, 36 k-points): 14 s on 4 vCPUs (AMD EPYC).", "Our DFT code, HSE06 single point (16 atoms, 54 k-points): 3.7 min on 16 vCPUs (AMD EPYC).", "Our DFT code, r²SCAN single point with band energies (16 atoms, 54 k-points, bands at 4 k-points): 22 s on 4 vCPUs (AMD EPYC).", "Our DFT code, r²SCAN DFPT Γ-point phonons, permittivity and Born charges with their ground state (16 atoms, 72 k-points, 294-point k-mesh for the density and further k-points of its own for the field's response): 3.9 min on 16 vCPUs (AMD EPYC).", "pydefect, finite-size charge corrections, 16 runs: 1 to 3 s each on 4 vCPUs, summing to 35 s.", "Its runs, timed or not, include those on the perfect crystal, and the semilocal search for the defect's structures."]}}